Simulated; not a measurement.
{"formula": "Cs4La3SmSe8", "space_group": "R-3m", "property": "effective masses", "method": {"name": "r²SCAN+rVV10 without spin–orbit coupling or phonons, as the bare bands' conductivity masses, averaged over each edge's carriers at 300 K", "program": "Our DFT code and BoltzTraP2 26.3.1", "known_error": "We have no test with 4f electrons in the core, and in our tests against HSE06 with spin–orbit coupling, r²SCAN's mean masses were 8% off for the electrons of 12 semiconductors and 13% off for the holes of nine, which were mostly too light."}, "notes": ["A carrier's mass is the harmonic mean over directions.", "The distance to the next band is the least at one k-point, among the states within 0.1 eV of the edge.", "Real 4f levels, which are left out, can lie within the gap, and then take the place of a band edge.", "Spin–orbit coupling splits a degenerate valence top, and can make the holes' density-of-states mass lighter.", "The calculated cell is nearly 4 copies of a smaller one. That folds the bands, so the next band can be the same one, brought from another wavevector.", "The remaining notes are on the crystal's structure and ground state.", "Sm is calculated as trivalent, with its 4f electrons held in the core, so their moment and levels are left out. Its PAW file is pslibrary's, regenerated with an added f projector that was set by agreement with VASP.", "Sm's empty 4f level may really lie below the conduction band, and narrow the gap.", "The gap in r²SCAN+rVV10 is usually too narrow, unless a real 4f level lies inside it."], "values": {"electron_mass_mₑ": 0.62, "electron_masses_by_direction_mₑ": {"in the ab plane": 0.59, "along c": 0.67}, "electron_density_of_states_mass_mₑ": 0.9, "effective_density_of_conduction_states_at_300_K_per_cm3": 2.1e+19, "distance_to_the_next_conduction_band_eV": 0.02, "hole_mass_mₑ": 1.1, "hole_masses_by_direction_mₑ": {"in the ab plane": 0.79, "along c": 3.5}, "hole_density_of_states_mass_mₑ": 2.1, "effective_density_of_valence_states_at_300_K_per_cm3": 7.4e+19, "distance_to_the_next_valence_band_eV": 0.0}, "structure": {"cell": {"a": 8.828, "c": 24.973}, "sites": [["Cs", "3a", 0, 0, 0], ["Cs", "9e", 0.5, 0, 0], ["La", "9d", 0.5, 0, 0.5], ["Sm", "3b", 0, 0, 0.5], ["Se", "6c", 0, 0, 0.2314], ["Se", "18h", 0.1633, 0.8367, 0.5639]], "relaxed_in": "r²SCAN+rVV10", "starting_structure": "a calculated one from the Alexandria database"}, "ground_state": {"method": "r²SCAN+rVV10", "program": "our DFT code", "energy_above_hull_meV_per_atom": 3, "magnetic_order_without_4f_moments": "none"}, "notes_on_the_results": {"notes": ["Two bands meet at the valence top, to within 5 meV."]}, "run_times": {"this_property": ["Our DFT code, r²SCAN+rVV10 single point with band energies, 6 runs (16 atoms, 16 k-points): from 10 s (bands at 17 k-points) to 71 s (bands at 320 k-points) on 16 vCPUs (Intel Xeon), summing to 4.3 min.", "BoltzTraP2, band interpolation and Boltzmann transport (16 atoms, 12 bands, 474 irreducible k-points): 10 s on 4 vCPUs (AMD EPYC).", "Together these used 70 vCPU-minutes."]}}